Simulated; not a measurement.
{"formula": "Zn2SnO4", "space_group": "P4_122", "property": "thermal expansion", "method": {"name": "the quasi-harmonic approximation to first order (Grüneisen's relation), by finite displacements in r²SCAN", "program": "The DFT code for the forces and stresses, with our own scripts for the phonons and their sums", "known_error": "In our test of r²SCAN on 31 insulators without moments, mostly simple and all bonded in three dimensions, the mean coefficient near 300 K was typically 9% from the measured one, and nine in ten were within 20%, while the seven whose axes were compared, all uniaxial, were typically 1 × 10⁻⁶/K off along an axis and 4 at worst, which a crystal that expands more may exceed."}, "notes": ["The phonons are frozen waves at one special wavevector, in a supercell of 56 atoms, with the crystal pulled and pushed by up to 0.8%.", "The modes and the stiffness are kept as at 0 K, so above 300 K a real crystal's coefficient usually rises further than these do.", "The full quasi-harmonic approximation, which lets the crystal soften as it swells and here, as a simplification, takes each frequency as a straight line in the strain, tends to overshoot in insulators.", "In our test, a finer set of wavevectors typically moved the Grüneisen parameter of a group of modes by under 0.1, but by up to 0.4, and its mean frequency by up to 6%.", "The listed modes are at the volume of 0 K, and their Grüneisen parameters are for pressure from all sides. A single mode's is less sure than a group's, above all at a low frequency.", "Left out are defects, melting and other changes of phase, and any anharmonicity beyond the modes' shift with strain.", "A mean coefficient is over the directions, and at one temperature unless a range is named. The bulk moduli are Reuss's bound. Those at 0 and 300 K are the static lattice's at those temperatures' volumes, so they have only the softening that comes from swelling. The modes are grouped by frequency, and their Grüneisen parameters are weighted by heat capacity. Those, the thermal pressures and any compliances are at the volume of 0 K with zero-point motion, and the mean coefficient is the thermal pressure over three times the modulus there.", "The values leave out spin–orbit coupling.", "The remaining notes are on the crystal's structure and ground state.", "The gap of an oxide of Zn, Cd, In or tetravalent Sn in r²SCAN is often half the real one."], "structure": {"cell": {"a": 6.133, "c": 8.615}, "sites": [["Zn", "4a", 0, 0.2249, 0], ["Zn", "4c", 0.2538, 0.2538, 0.375], ["Sn", "4b", 0.5, 0.234, 0], ["O", "8d", 0.0102, 0.2554, 0.7561], ["O", "8d", 0.2574, 0.4776, 0.9901]], "relaxed_in": "r²SCAN", "starting_structure": "a calculated one from the Alexandria database"}, "values": {"mean_linear_expansion_at_300_K_1e-6_per_K": 7.1, "expansion_by_axis_at_300_K_1e-6_per_K": {"a": 7.0, "b": 7.0, "c": 7.4}, "thermal_pressure_by_axis_at_300_K_MPa_per_K": {"a": 3.4, "b": 3.4, "c": 3.4}, "compliances_at_0_K_per_TPa": {"S11 + S12": 5.07, "S13": -3.03, "S33": 8.25}, "mean_linear_expansion_by_temperature_1e-6_per_K": {"100 K": 2.5, "200 K": 5.5, "300 K": 7.1, "400 K": 7.9, "500 K": 8.4, "700 K": 8.8, "1000 K": 9.0, "1300 K": 9.1}, "mean_linear_expansion_from_300_to_1000_K_1e-6_per_K": 8.5, "fully_quasi_harmonic_expansion_at_300_K_1e-6_per_K": 7.3, "mean_gruneisen_parameter_at_300_K": 1.22, "mean_frequency_by_third_of_the_modes_cm-1": {"lowest": 139, "middle": null, "highest": 543}, "gruneisen_parameter_by_third_of_the_modes": {"lowest": 0.9, "middle": 1.5, "highest": 1.3}, "part_of_mean_expansion_by_third_of_the_modes_1e-6_per_K": {"lowest": 2.2, "middle": 3.0, "highest": 1.9}, "thermal_pressure_at_300_K_MPa_per_K": 3.4, "zero_point_swelling_percent_of_volume": 0.71, "volume_at_300_K_Å3_per_atom": 11.7, "density_at_300_K_g_per_cm3": 6.36, "static_bulk_modulus_GPa": 165, "bulk_modulus_at_0_K_GPa": 160, "bulk_modulus_at_300_K_GPa": 158, "heat_capacity_at_constant_pressure_at_300_K_J_per_K_mol_atoms": 19.9, "specific_heat_at_300_K_J_per_g_K": 0.443, "calculated_wavevectors": [{"at": "R", "modes_as_cm-1_and_gruneisen_parameter": [[70, 0.1], [70, 0.1], [79, -0.2], [79, -0.2], [92, -0.1], [92, -0.1], [102, 0.5], [102, 0.5], [103, 0.8], [103, 0.8], [131, 1.1], [131, 1.1], [138, 1.2], [138, 1.2], [147, 1.1], [147, 1.1], [160, 1.1], [160, 1.1], [167, 1.3], [167, 1.3], [175, 1.46], [175, 1.46], [183, 1.78], [183, 1.78], [198, 1.52], [198, 1.52], [208, 1.4], [208, 1.4], [219, 1.2], [219, 1.2], [229, 1.73], [229, 1.73], [249, 1.53], [249, 1.53], [263, 1.69], [263, 1.69], [276, 1.33], [276, 1.33], [288, 1.58], [288, 1.58], [306, 1.26], [306, 1.26], [326, 1.58], [326, 1.58], [337, 1.34], [337, 1.34], [358, 1.52], [358, 1.52], [381, 1.72], [381, 1.72], [393, 1.56], [393, 1.56], [404, 1.65], [404, 1.65], [429, 1.24], [429, 1.24], [451, 1.54], [451, 1.54], [473, 1.32], [473, 1.32], [478, 1.29], [478, 1.29], [490, 1.56], [490, 1.56], [495, 1.43], [495, 1.43], [515, 1.22], [515, 1.22], [520, 1.32], [520, 1.32], [538, 1.26], [538, 1.26], [557, 1.33], [557, 1.33], [580, 1.37], [580, 1.37], [606, 1.17], [606, 1.17], [613, 1.3], [613, 1.3], [638, 1.28], [638, 1.28], [650, 1.25], [650, 1.25]]}]}, "measured": ["Measured on Zn2SnO4 (inverse cubic spinel, Fd-3m): bulk modulus 150 GPa (300 K, high-pressure synchrotron powder XRD).", "Measured on Zn2SnO4 (spinel, Fd-3m): density 6.393 g/cm³ (X-ray density)."], "ground_state": {"method": "r²SCAN", "program": "dft", "energy_above_hull_meV_per_atom": 8, "magnetic_order": "none"}, "notes_on_the_results": {"notes": ["The wavevectors were chosen by the learned potentials PET-OMAD and PET-MAD, which give 9.1 and 7.2 × 10⁻⁶/K for the mean coefficient, on structures that the potentials relaxed and DFT didn't. In our tests on smaller cells such a set typically missed a denser one's mean coefficient by 1%, and one time in ten by 4%, and an axis by three times as much.", "The middle third of the modes may lie on both sides of a gap in the spectrum, and so has no mean frequency.", "Modes with a negative Grüneisen parameter cancel under 1% of what the rest adds to the mean coefficient.", "In DFT the crystal has no imaginary mode at the wavevectors that were calculated for these numbers, near the volume that zero-point motion gives it. It is stable throughout the zone in the learned potentials PET-OMAD, PET-MAD and PET-OMat, on structures that the potentials relaxed and DFT didn't.", "A separate calculation of its harmonic spectrum, by frozen waves, found no imaginary mode at its own wavevectors."]}, "run_times": {"this_property": ["The learned potential PET-OMAD, relaxation, and quasi-harmonic phonons in supercells (28-atom unit cell): 10 min on 4 vCPUs (AMD EPYC).", "The learned potential PET-MAD, relaxation, and quasi-harmonic phonons in supercells (28-atom unit cell): 11 min on 4 vCPUs (AMD EPYC).", "The learned potential PET-OMat, relaxation, and quasi-harmonic phonons in supercells (28-atom unit cell): 10 min on 4 vCPUs (AMD EPYC).", "r²SCAN single point, 28 runs (28 atoms, 72 k-points): from 19 s to 41 s on 4 vCPUs (AMD EPYC), summing to 13 min.", "r²SCAN single point, 84 runs (56 atoms, 36 k-points): 31 to 48 s each on 16 vCPUs (AMD EPYC), summing to 52 min.", "Together these used 17 vCPU-hours."]}}